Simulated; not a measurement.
{"property": "capture of carriers at a defect's level", "host": "wurtzite AlN", "formula": "AlN", "space_group": "P6_3mc", "defect": "B on a site of Al next to an interstitial N", "symbol": "B_Al–N_i", "level": "(+3/+2)", "series": ["Capture at the levels of B_Al–N_i in wurtzite AlN", "Capture at the (+3/+2) level of B_Al in wurtzite AlN, alone and with a neighbouring defect", "Capture at the (+3/+2) level of N_i in wurtzite AlN, alone and with a neighbouring defect"], "method": "Every value is calculated by DFT, and not measured, in our plane-wave PAW DFT code. Each is under its method's name: the screened hybrid HSE06; DD-r²SCAN, which is r²SCAN with a share of 1/ε∞ = 0.236 of unscreened exact exchange; the middle-range hybrid HISS; or plain r²SCAN, whose gap is too narrow. The cell has 160 sites, on r²SCAN's lattice, with one mean-value k-point and smooth cutoffs centred on 480 eV (HSE06 and HISS) and 510 eV (DD-r²SCAN and r²SCAN). Each charge's start came from a search of many sites, shapes and spins in r²SCAN and HSE06, on an earlier build. HSE06 relaxed those starts. To find two states that a downhill path joins, one charge's structure is then given the other charge and relaxed. Each method relaxed both states at those spins, and followed each along the line through the minima, with closed shells kept unpolarised. Lower electronic states were searched for at both minima's structures, and not at the other points. The points take a looser SCF tolerance than the default, which moved a test's energy by under 0.2 meV. Where the carrier leaves its orbital on the defect, the difference of the two curves is extended as a straight line. Levels have Kumagai and Oba's correction (Phys. Rev. B 89, 195205), and count from that method's own band edges. The ions beyond the cell are added, as a second vibration that a point charge displaces, to the relaxation energies, Huang–Rhys factors, light, barriers and cross-sections. Cross-sections follow Alkauskas, Yan and Van de Walle (Phys. Rev. B 90, 075202), on each method's anharmonic curves. All take HSE06's electron–phonon coupling with the bands within 26 meV of the edge, uncorrected for the cell's charge, and a point charge's Sommerfeld factor at HSE06's harmonic mean mass. That analysis is by our own code. There is no spin–orbit coupling, dispersion term, vibrational entropy or narrowing of the gap by vibrations.", "lab_check": {"result": "This kind missed most of the marks that were set before it was compared with measurements. Only its levels passed. The figures are HSE06's, mostly for Si, Ge and GaN, and no gate oxide or silicon nitride was checked.", "levels": "Passed in HSE06 and DD-r²SCAN, and missed in the other two. 55 of 57 were found, and missed by 0.13 eV on average (10% of the gap), and by up to 0.67. DD-r²SCAN's missed by 0.13, HISS's by 0.18 and r²SCAN's by 0.28. Differences within a host missed by 0.14 eV, which is 90% of their mean size, though those over 0.2 eV had the right sign in 93% of pairs. The only three in oxides (Ga₂O₃ and ZnO) were all about 0.4 eV too shallow (34 to 71% of their depth). HSE06's gaps of GaN and AlN are 8% too narrow, and the other hybrids' 5 to 16% too wide. Oxides' gaps may be further off.", "relaxation_energies": "Missed. 20 were too large by 0.17 eV on average (53% of the measured mean), as an offset and not a factor, and the other hybrids' were larger still. In GaN about 0.07 eV of that comes from how the measured ones are defined. Changes within a host were good to 28%, and those over 0.1 eV had the right sign in 96% of pairs. Ten phonon energies were 37% too low, largely as they leave out the ions beyond the cell.", "light": "Missed. All 16 energies were too low, by 0.45 eV on average (17%; DD-r²SCAN's missed by 12% and HISS's by 11%) and by up to 1.3 in ZnO, though changes over 0.2 eV within a host all had the right sign. Ten widths in GaN were within 11% on average, but their order was unreliable.", "cross_sections": "Missed badly. 30 of 44 got a value. The 16 that release under three times their relaxation energy were off by a median factor of 10, and by up to 10⁵. The other 14 were off by a median factor of about 6,000, and by up to 10¹⁰ or more, nearly all too low, as were all 7 at attractive centres.", "barriers": "Missed. The cross-sections' own had a value for only 11, which missed by 0.02 eV on average, or as much as their size. Of the 16 classical barriers on the curves, 8 were under 0.1 eV, and the rest were 0.12 to 2.3 eV. So a high barrier or a small cross-section here doesn't show that the real capture is slow."}, "known_error": "A random sample, of 69 levels of 25 defects, was repeated in HSE06 in a cell about twice as large, at one k-point. In gaps over 2 eV the levels moved by 0.3% of the gap on average, the relaxation energies by 1.5% of their mean and the barriers by 5% of theirs. In narrower gaps those were 1.3%, 7% and 27%, the last mostly in a few cases. Cross-sections typically moved under twofold, but at worst by over 10⁵ (in Ge). By the later, fuller set of those repeats, about one in nine distances between the minima, and one in seven Huang–Rhys factors, moved by 10% or more. Searching 26 crossings in all coordinates changed their barriers by about 20% of their mean, and lowered 5 by over 0.1 eV. In a small cell, VASP's HSE06 repeated 172 sums of the two relaxation energies to 0.3% of their mean in the wider gaps, and to 0.5% in the narrower. In one more it ended in another electronic state, and was 55% higher. A barrier that rests on an extended curve is rough. Searching 61 defects again, with three times the random moves, found a lower state at 7 of their 183 stable charges (4%).", "definitions": "Q is the mass-weighted distance along the straight line from the higher charge's minimum (x = 0) to the lower's (x = 1). A charge's relaxation energy is its energy at the other's structure above its own minimum. Its phonon energy is from the cell's curvature along Q about that minimum, and its Huang–Rhys factor counts the phonons in its relaxation. A barrier on the curves is the least classical energy at which the two states meet, with the carrier at its band's edge. Tunnelling or a crossing off the line can make a real activation energy far lower, and a repulsive centre's field adds to it. Marcus's is (released − λ)²/4λ, for the mean relaxation energy λ, where the two are within twofold. A capture is inverted if it releases more than the final charge's relaxation energy. Light's energies are vertical ones, between the level and that band's edge. They're given where they lie in the gap and both charges keep the carrier on the defect, and don't show that it glows. A width is at half height, for a Gaussian. It takes one vibration along the line for all those in the cell, and so is narrower than they would give wherever soft and stiff ones both take part. A cross-section is for direct capture by many phonons alone, into one final structure, and is the coefficient over √(3kT/m), with the density-of-states mass. It leaves out capture through excited or hydrogen-like states, other vibrations, Auger capture and light, so a real one can be far larger. The carrier is taken to be in its band, though many oxides trap holes by themselves. A host's atom between the sites, with an empty site beside it, has sometimes just swung aside by about 1 Å, with its bonds whole. A small v is a vacancy.", "notes_with_values_in_HSE06_unless_they_name_another_method": ["Some of these results are doubtful; see the notes after them."], "band_gap_eV": {"HSE06": 5.59, "DD-r²SCAN": 6.65, "HISS": 6.62, "r²SCAN": 4.91}, "level_above_valence_band_eV": {"HSE06": 0.38, "DD-r²SCAN": 0.72, "HISS": 0.68, "r²SCAN": -0.15}, "distance_between_the_minima_u½Å": {"HSE06": 1.56, "DD-r²SCAN": 1.65, "HISS": 1.82, "r²SCAN": 1.32}, "longest_move_of_an_atom_Å": {"HSE06": 0.21, "DD-r²SCAN": 0.23, "HISS": 0.25, "r²SCAN": 0.18}, "part_of_each_relaxation_energy_from_ions_beyond_the_cell_eV": 0.2, "states": [{"charge": 3, "net_spin_μB": 0, "structure_in_HSE06": "One N lies 0.73 Å from a 4-fold site of Al, with 2 N at 1.27 to 1.34 Å and 1 B at 1.49 Å. One B lies 0.75 Å from a 4-fold site of Al, with 3 N at 1.45 to 1.49 Å. Those two atoms are 1.49 Å apart.", "relaxation_energy_eV": {"HSE06": 1.02, "DD-r²SCAN": 1.12, "HISS": 1.22, "r²SCAN": 0.82}, "phonon_energy_meV": {"HSE06": 56, "DD-r²SCAN": 56, "HISS": 53, "r²SCAN": 59}, "Huang_Rhys_factor": {"HSE06": 17.0, "DD-r²SCAN": 18.0, "HISS": 21.0, "r²SCAN": 12.0}}, {"charge": 2, "net_spin_μB": 1, "structure_in_HSE06": "One N lies 0.72 Å from a 4-fold site of Al, with 2 N at 1.39 to 1.40 Å and 1 B at 1.45 Å. One B lies 0.73 Å from a 4-fold site of Al, with 3 N at 1.45 to 1.46 Å. Those two atoms are 1.45 Å apart.", "relaxation_energy_eV": {"HSE06": 1.17, "DD-r²SCAN": 1.27, "HISS": 1.37, "r²SCAN": 1.01}, "phonon_energy_meV": {"HSE06": 60, "DD-r²SCAN": 60, "HISS": 58, "r²SCAN": 63}, "Huang_Rhys_factor": {"HSE06": 18.0, "DD-r²SCAN": 20.0, "HISS": 22.0, "r²SCAN": 15.0}}], "electron_capture": {"reaction": "B_Al–N_i(+3) + e⁻ → B_Al–N_i(+2)", "centre": "attractive", "energy_released_eV": {"HSE06": 5.21, "DD-r²SCAN": 5.93, "HISS": 5.94, "r²SCAN": 5.06}, "barrier_on_the_curves_eV": {"HSE06": "over 2.5", "DD-r²SCAN": "over 2.5", "HISS": "over 2.5", "r²SCAN": "over 2.5"}, "Marcus's_barrier_eV": {"HSE06": "over 2.5", "DD-r²SCAN": "over 2.5", "HISS": "over 2.5", "r²SCAN": "over 2.5"}, "emitted_light_eV": {"HSE06": 4.04, "DD-r²SCAN": 4.66, "HISS": 4.56, "r²SCAN": 4.04}, "its_width_at_0_K_eV": {"HSE06": 0.66, "DD-r²SCAN": 0.68, "HISS": 0.69, "r²SCAN": 0.65}, "doubts_on_the_cross_section": "In HSE06 the capture releases over three times its relaxation energy, where one vibration gives far too little, and other routes usually take over. An attractive centre often captures much faster through its hydrogen-like states.", "direct_multiphonon_cross_section_at_300_K_cm²": {"HSE06": "under 1e-24", "DD-r²SCAN": "under 1e-24", "HISS": "under 1e-24", "r²SCAN": "under 1e-24"}, "in_HSE06": {"coupling_eV_per_u½Å": 0.0025, "coupling_taken_at": "B_Al–N_i(+2)", "Sommerfeld_factor_at_300_K": 33.0}}, "hole_capture": {"reaction": "B_Al–N_i(+2) + h⁺ → B_Al–N_i(+3)", "centre": "repulsive", "energy_released_eV": {"HSE06": 0.38, "DD-r²SCAN": 0.72, "HISS": 0.68, "r²SCAN": -0.15}, "barrier_on_the_curves_eV": {"DD-r²SCAN": 0.04, "HISS": 0.07}, "Marcus's_barrier_eV": {"HSE06": 0.12, "DD-r²SCAN": 0.05, "HISS": 0.07, "r²SCAN": 0.31}, "absorbed_light_that_frees_the_carrier_eV": {"HSE06": 1.55, "DD-r²SCAN": 1.99, "HISS": 2.06, "r²SCAN": 0.86}, "doubts_on_the_cross_section": "A point charge overstates the repulsion of so heavy or weakly screened a carrier.", "direct_multiphonon_cross_section_at_300_K_cm²": {"HSE06": 1.2e-24, "DD-r²SCAN": 1.6e-23, "HISS": 8e-24, "r²SCAN": "under 1e-24"}, "its_range_among_the_hybrids_in_decades": 1.1, "in_HSE06": {"coupling_eV_per_u½Å": 0.0015, "coupling_taken_at": "B_Al–N_i(+3)", "Sommerfeld_factor_at_300_K": 4.3e-06, "coefficient_at_300_K_cm³_per_s": 1.2e-17, "cross_section_cm²": {"150 K": "under 1e-24", "450 K": 1.3e-23}}}, "agreement_between_methods": {"the_level_lies": {"in the gap's lower half": "HSE06, DD-r²SCAN and HISS", "outside the gap": "r²SCAN"}, "the_lower_barrier_on_the_curves_is": {"the hole's": "HSE06, DD-r²SCAN, HISS and r²SCAN"}, "the_electron's_capture_is": {"inverted": "HSE06, DD-r²SCAN, HISS and r²SCAN"}, "the_hole's_capture_is": {"not inverted": "HSE06, DD-r²SCAN, HISS and r²SCAN"}, "range_of_λ_among_the_hybrids_as_percent_of_its_mean": 17}, "atoms_in_HSE06": {"orbital_that_takes_the_carrier": "By Löwdin's projections at x = 0.5 and one k-point, which can make like atoms differ, it has 39% on N1 (mostly p), 20% on N2 (mostly p) and 13% on N3 (mostly p), and 2% on the half of the atoms that is furthest from the defect.", "bonds_and_near_distances_that_change_most_Å_from_+3_to_+2": ["Al4–N2 2.382 → 2.092", "Al3–N2 2.359 → 2.088", "N2–N1 1.271 → 1.394", "N3–N1 1.340 → 1.402", "Al2–N3 1.998 → 1.939", "Al1–N3 1.993 → 1.937"], "columns": "atom | place at x = 0, in Å from the defect's middle | move to x = 1, in Å | moments at x = 0 and 1, in μB | Bader charges likewise", "nearest_atoms": ["N1 | -0.54 0.31 0.41 | 0.03 -0.02 0.04 | 0.00 0.47 | -0.44 -0.61", "B1 | 0.54 -0.31 -0.41 | -0.01 0.01 0.03 | 0.00 0.02 | 2.27 2.28", "N2 | -0.37 0.22 1.67 | 0.12 -0.08 0.15 | 0.00 0.15 | -1.00 -1.41", "N3 | -1.52 0.88 -0.29 | -0.02 0.01 0.02 | 0.00 0.13 | -1.27 -1.42", "N4 | 0.19 -1.70 -0.63 | 0.01 -0.01 -0.01 | 0.00 0.03 | -2.39 -2.40", "N5 | 1.56 0.69 -0.63 | 0.01 -0.01 -0.01 | 0.00 0.03 | -2.39 -2.40", "Al1 | -3.24 -0.05 0.12 | 0.04 0.01 0.00 | 0.00 0.02 | 2.48 2.48", "Al2 | -1.59 2.83 0.12 | 0.01 -0.04 0.00 | 0.00 0.02 | 2.48 2.48", "Al3 | 1.69 0.96 2.56 | -0.12 -0.04 -0.05 | 0.00 0.02 | 2.46 2.47", "Al4 | 0.02 -1.96 2.56 | -0.03 0.14 -0.05 | 0.00 0.02 | 2.46 2.47"]}, "curves_in_HSE06": {"columns": "x | Q in u½Å | the cell's energy in eV above its own minimum, of B_Al–N_i(+3) | of B_Al–N_i(+2). Brackets mark a point that the curve leaves out, as one charge's electrons are changing their state there or before it, and a dash one that wasn't obtained.", "points": ["-1.54 | -2.40 | 2.623 | 6.417", "-1.16 | -1.81 | 1.421 | 4.578", "-0.79 | -1.23 | 0.619 | 3.094", "-0.40 | -0.63 | 0.153 | 1.898", "0.00 | 0.00 | 0.000 | 0.974", "0.25 | 0.39 | 0.055 | 0.554", "0.50 | 0.78 | 0.215 | 0.250", "0.75 | 1.17 | 0.472 | 0.064", "1.00 | 1.56 | 0.822 | 0.000", "1.37 | 2.14 | 1.511 | 0.153", "1.73 | 2.70 | 2.360 | 0.623", "2.07 | 3.23 | (3.359) | 1.429", "2.40 | 3.75 | (4.595) | 2.634"]}, "host_crystal": {"primitive_cell_Å": ["3.1071 0.0000 0.0000", "-1.5536 2.6908 0.0000", "0.0000 0.0000 4.9789"], "supercell_matrix": [[-4, 0, 0], [1, -2, 2], [2, 5, 0]], "nearest_image_Å": 12.4, "means_over_directions_in_r²SCAN": {"optical_permittivity": 4.24, "static_permittivity": 8.23, "mean_longitudinal_optical_phonon_meV": 113}, "masses_of_one_band_and_valley_in_HSE06": {"electron": {"density_of_states": 0.3, "harmonic_mean": 0.3}, "hole": {"density_of_states": 1.6, "harmonic_mean": 0.64}}}, "notes_on_the_results": {"notes_with_values_in_HSE06_unless_they_name_another_method": ["In r²SCAN the level lies outside the gap, so one of the two charges would give up its carrier to a band."]}, "run_times": ["HSE06 relaxation and search for lower electronic states in our DFT code, 3 runs (161 atoms): 17 to 23 s each on one H100.", "HSE06 in our DFT code: both charges' relaxations, the points of both curves, and the searches for lower electronic states (161 atoms): 160 s on one H100.", "HSE06 relaxation of the perfect supercell, and band edges in the primitive cell, in our DFT code (160 atoms): 16 s on one H200.", "HSE06 electron–phonon couplings with the band edges in our DFT code (161 atoms): 76 s on one H100.", "DD-r²SCAN in our DFT code: both charges' relaxations, the points of both curves, and the searches for lower electronic states (161 atoms): 174 s on one H100.", "DD-r²SCAN relaxation of the perfect supercell, and band edges in the primitive cell, in our DFT code (160 atoms): 17 s on one H200.", "HISS in our DFT code: both charges' relaxations, the points of both curves, and the searches for lower electronic states (161 atoms): 166 s on one H100.", "HISS relaxation of the perfect supercell, and band edges in the primitive cell, in our DFT code (160 atoms): 34 s on one H200.", "r²SCAN in our DFT code: both charges' relaxations, the points of both curves, and the searches for lower electronic states (161 atoms): 426 s on 32 vCPUs (Intel Xeon 6975P-C).", "r²SCAN relaxation of the perfect supercell, and band edges in the primitive cell, in our DFT code (160 atoms): 12 s on one H200."]}